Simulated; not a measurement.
{"formula": "Li2SeO4", "space_group": "R-3", "property": "Bader charges", "method": {"name": "r²SCAN, with Bader's analysis of the density", "program": "our DFT code", "known_error": "In our tests on over 100 crystals, our DFT code's and VASP's mean charges of an element differed by 0.01 e in the median, and by about 0.3 e at most, in perchlorates, where our DFT code's match a calculation with all the electrons."}, "notes": ["A Bader charge is not an oxidation state: in a salt it's usually smaller, and in an alloy it also counts how the atoms share the space.", "Our own script averages the atoms' charges, and gives any maximum of the density on a bond between two like atoms of a non-metal or metalloid to those atoms.", "The remaining notes are on the crystal's structure and ground state.", "The gap in r²SCAN is typically 20 to 30% too narrow, by our tests."], "values": {"mean_charges_e": {"Li": 0.91, "Se": 3.02, "O": -1.21}, "mean_basin_volumes_Å3": {"Li": 3.1, "Se": 8.1, "O": 17.5}}, "structure": {"cell": {"a": 13.954, "c": 9.306}, "sites": [["Li", "18f", 0.0163, 0.2081, 0.0856], ["Li", "18f", 0.0196, 0.212, 0.4154], ["Se", "18f", 0.0147, 0.2126, 0.7503], ["O", "18f", 0.0039, 0.3244, 0.7486], ["O", "18f", 0.0786, 0.2086, 0.8967], ["O", "18f", 0.0812, 0.2094, 0.606], ["O", "18f", 0.1042, 0.215, 0.2501]], "relaxed_in": "r²SCAN", "starting_structure": "a measured one from the Crystallography Open Database"}, "ground_state": {"method": "r²SCAN", "program": "our DFT code", "energy_above_hull_meV_per_atom": 0, "magnetic_order": "none"}, "notes_on_the_results": {"notes": ["The basins leave out 3% of the cell, where the density is under 0.001 electrons per bohr³."]}, "run_times": {"this_property": ["Our DFT code, r²SCAN single point with Bader charges (42 atoms, 100 k-points): 18 s on 16 vCPUs (AMD EPYC)."]}}